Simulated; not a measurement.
{"formula": "Ca2BN", "space_group": "C2/m", "property": "relaxed structure and formation energy", "method": {"name": "r²SCAN+rVV10", "program": "dft", "known_error": "On layered crystals in our tests, it missed measured formation enthalpies by 0.08 eV per atom and volumes by 1.9% on average. Its competing phases and elements may have used any of our builds. Put on one zero, their energies agreed within 0.13 meV per atom in nine of ten, but about one magnetic run in fifty ended in another state."}, "notes": ["A learned potential took the relaxation's first steps, and DFT finished it. No distortion of lower symmetry was looked for, except any that an order of spins or orbitals brings, so the crystal may be unstable against one.", "The hull is built from a list of measured and predicted phases of these elements, in the same method. Most of those were relaxed by a learned potential and then loosely by DFT, which in a few left the potential's cell as it was.", "The states at the Fermi level are averaged over about 0.1 eV.", "A label such as Ca1 counts that element's sites, in the structure's order.", "The formation energy is relative to fcc Ca, α-rhombohedral B and N₂ molecules.", "Our list of phases has no other structure of this formula, so none was compared."], "caution": "Some of these results are doubtful; see the notes after them.", "structure": {"cell": {"a": 12.799, "b": 3.542, "c": 9.267, "beta": 131.76}, "sites": [["Ca", "4i", 0.061, 0, 0.3482], ["Ca", "4i", 0.2911, 0, 0.8847], ["B", "4i", 0.426, 0, 0.3877], ["N", "4i", 0.3749, 0, 0.1999]], "relaxed_in": "r²SCAN+rVV10", "before_relaxation": {"source": "a calculated one, made by putting other elements into a structure from the Materials Project or the Crystallography Open Database and relaxing it with the learned potential PET-OMat", "space_group": "C2/m", "cell": {"a": 12.805, "b": 3.551, "c": 9.223, "beta": 130.97}, "sites": [["Ca", "4i", 0.0635, 0, 0.3464], ["Ca", "4i", 0.2872, 0, 0.879], ["B", "4i", 0.4296, 0, 0.3894], ["N", "4i", 0.3764, 0, 0.199]]}}, "values": {"formation_energy_eV_per_atom": -0.848, "energy_above_hull_meV_per_atom": 18, "cohesive_energy_eV_per_atom": 4.73, "band_gap_eV": 0.0, "states_at_fermi_level_per_eV_per_atom": 0.29, "unenhanced_sommerfeld_coefficient_mJ_per_K2_per_mol_of_atoms": 0.68, "density_g_per_cm3": 2.23, "volume_Å3_per_atom": 19.59, "magnetic_order": "none", "dimensions_of_bonding": 2, "is_polar": false, "nearest_neighbours_Å": {"B–N": 1.39, "Ca–N": 2.35}, "neighbours": {"Ca1": "2 N at 2.52 Å (89° apart)", "Ca2": "3 N (1 at 2.35 and 2 at 2.46 Å) [CaN₃, with angles of 89 and 92°]", "B": "1 N at 1.39 Å and 1 B at 1.63 Å (N–B–B 141°)", "N": "1 B at 1.39 Å and 5 Ca (1 at 2.35, 2 at 2.46 and 2 at 2.52 Å)"}, "shortest_distances_of_other_pairs_Å": {"Ca–B": 2.66, "Ca–Ca": 3.44}, "lowest_mixture_of_other_formulas": [{"formula": "Ca3BN3", "space_group": "P4/mmm", "share_of_atoms": 0.583, "formation_energy_eV_per_atom": -1.316, "structure_is_from": "the Materials Project"}, {"formula": "CaB4", "space_group": "P4/mbm", "share_of_atoms": 0.208, "formation_energy_eV_per_atom": -0.472, "structure_is_from": "the Materials Project"}, {"formula": "Ca", "share_of_atoms": 0.208}], "energy_above_that_mixture_meV_per_atom": 18}, "notes_on_the_results": {"notes": ["Through its 2 N, Ca1 shares an edge with 1 Ca, and corners with 6 Ca (Ca–N–Ca 89 to 169°). Through its 3 N, Ca2 shares edges with 3 Ca, and corners with 6 Ca (Ca–N–Ca 92 to 169°). That count leaves out B.", "The strongest bonds, judged by their lengths, form layers, and the shortest contact between those is Ca–Ca at 4.04 Å.", "No moments survive from a start with parallel spins.", "Its electrons could fill whole bands, but these overlap the next by at least 0.73 eV.", "The Ca–Ca contact of 4.04 Å isn't counted as a bond, but is at most 5% longer than the bonds in Ca metal, so the crystal's bonding may well be three-dimensional after all."]}, "run_times": {"relaxation_and_ground_state": ["r²SCAN+rVV10 single point, 3 runs (8 atoms): from 9 s (81 k-points, spin-polarised) to 17 s (240 k-points, spin-polarised, light settings) on 4 vCPUs, summing to 39 s.", "r²SCAN+rVV10 relaxation (8 atoms, 300 k-points, 8 steps): 16 s on 4 vCPUs (AMD EPYC 9R05).", "r²SCAN+rVV10 relaxation (8 atoms, 648 k-points, 8 steps): 4 s on one H100 GPU.", "r²SCAN+rVV10 single point with band energies (8 atoms, 288 k-points, bands at 377 k-points): 9 s on 16 vCPUs (AMD EPYC).", "Together these used 6.1 vCPU-minutes and 4 s of an H100."]}}